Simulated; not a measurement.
{"material": "amorphous SiO₂/largely crystalline HfO₂ with an oxide layer of 50% Al and 50% Tm", "family": "dipole layers between amorphous silica and largely crystalline hafnia", "design": {"dopant": "Tm", "codopant": "Al", "share": 50}, "added_cations_1e14_per_cm2": {"Al": 3.63, "Tm": 3.63}, "method": "Learned potentials made this structure. NEP89 quenched the two films, and PET-MAD relaxed them, and then, with every mass set to 25 u, melted the middle of the stack at 5000 K, held it at 3200 K for 4.5 ps, cooled it to 1400 K in 9 ps and then to 100 K, and relaxed it. r²SCAN in our DFT code at 500 eV (PAW, Γ point, dipole correction) then relaxed it for up to 12 steps, towards 0.12 eV/Å. Atoms tagged 0 stayed where the potentials put them, and those tagged 2 moved as one body. The undoped stacks' and crystalline oxides' values were calculated beforehand in our DFT code, with the same PAW files. A threshold shift is the vacuum step of a blank, which is the same stack with a layer of HfO₂, less this stack's. The learned potential is poor for open 4f shells, so it melted Lu in place of Tm, and only the DFT relaxation tells the two apart. There Tm is trivalent, with its 4f electrons held in the core, so their levels are left out of the gap.", "check_against_measurements": "This method missed its check: for six elements, differences between mean shifts were 0.32 V off, where 0.25 was allowed and predicting no change gives 0.44. That supports a large change's direction, and not its size. The other quantities are unchecked. Measured with Al alone, in other stacks: +40 mV for each 10¹⁴/cm² (Suarez-Segovia et al., IEEE Electron Device Letters), and +0.12 V for 0.56 nm of its oxide (Zheng et al., IEEE Transactions on Electron Devices, 2022). No measured shift was compared for Tm.", "limits": "There is no silicon channel, gate metal or fixed charge, and the layer was put at the interface by hand. The potentials have no explicit long-range electrostatics. PET-MAD's energies favour large dipoles more than r²SCAN's do, so it probably exaggerates differences between layers. The slab's free faces can set its gap. The melt's height is fixed by an assumed volume for each oxide, which the added thickness mostly repeats.", "note": "This is one small glass. Its step scatters from glass to glass by 0.6 to 1.2 V, depending on the layer, so only the mean of many is a prediction. A state's shares are as our DFT code divides it among the atoms, and another division would give other shares.", "caution": "Some of these results are doubtful; see the notes after them.", "zero_of_the_shifts": "The blank only adds HfO₂ to HfO₂, which should shift nothing, yet its vacuum step lies 0.26 ± 0.05 V from that of the stack with no layer, for an unknown cause. So the zero of these shifts is unsure by about that much, and those from the blank were mostly more negative than the measured ones. This layer's mean shift is negative from the blank and positive from the stack with no layer, so the calculation doesn't show which way it moves a threshold.", "threshold_shift_of_all_cells_V": {"mean": -0.088, "standard_error": 0.086, "cells": 127, "mean_from_the_stack_with_no_layer": 0.173}, "r2SCAN": {"vacuum_step_hafnia_less_silica_eV": -0.835, "slab_gap_eV": 4.304, "highest_filled_state_shares": {"O": 0.95, "Si": 0.0, "Hf": 0.04, "Al": 0.0, "Tm": 0.0}, "lowest_empty_state_shares": {"O": 0.39, "Si": 0.0, "Hf": 0.6, "Al": 0.0, "Tm": 0.0}, "threshold_shift_V": -0.773, "largest_force_left_eV_per_angstrom": 0.088, "dopants": {"Al": {"effective_coordination_number": 4.18, "oxygen_bond_angstrom": 1.796, "share_of_its_oxygens_on_Si": 0.35, "share_of_its_oxygens_on_Hf": 0.65}, "Tm": {"effective_coordination_number": 4.93, "oxygen_bond_angstrom": 2.181, "share_of_its_oxygens_on_Si": 0.47, "share_of_its_oxygens_on_Hf": 0.6}}, "Si_O_Si_bridges": 40, "oxygens_on_one_Si": 16, "O_O_bonds": 0}, "structure_from_the_learned_potentials": {"cell_angstrom": [10.5, 10.5, 29.0], "elements": "O O O Si O Si O Si O O O Si Si O Si O Si O O Si O O O Si Si O O O Si Si O Si O Si O Si O Si O Si O O Si O Si O O O O Si O O O O O O O O O O Si O Si O Si O O O O O Si O Hf Hf O Hf O O O O O O Hf O Hf Hf O Hf O Hf O O O O O Hf Hf Hf O O Hf O Hf O O O O Hf Hf O O O Hf O O O Hf O O Hf O O O Hf O O O O O O Hf O Hf O O O Hf O O Hf O O Hf O O Al O O Tm O O Tm Al Al O O Al Tm O Tm O O O O", "tags": "11101001101000111110100100000011100101010110010010110101001111001000111022211212212212111122111211121212112121212212112221222121211121221212122111111111111111111111", "positions_angstrom": [[2.289, 5.512, 9.872], [3.801, 2.934, 9.876], [4.78, 10.476, 9.922], [3.048, 6.274, 8.605], [5.311, 5.444, 9.788], [3.704, 4.766, 6.14], [3.866, 1.414, 7.65], [5.84, 9.6, 10.843], [9.53, 5.31, 14.088], [5.513, 8.206, 5.525], [1.594, 3.256, 11.078], [8.765, 9.824, 6.458], [5.03, 0.634, 8.467], [2.208, 0.648, 5.701], [6.14, 9.836, 17.157], [7.389, 9.921, 10.487], [5.562, 6.979, 9.188], [10.299, 2.129, 13.782], [8.563, 1.654, 9.961], [8.962, 6.721, 6.649], [2.977, 8.135, 12.641], [8.94, 5.704, 7.929], [10.147, 10.12, 5.613], [1.48, 8.62, 12.001], [7.987, 1.631, 8.444], [7.657, 6.452, 5.678], [0.04, 3.918, 9.086], [5.44, 9.821, 7.576], [5.764, 9.775, 5.969], [8.961, 4.293, 8.725], [5.382, 10.028, 12.328], [8.817, 1.737, 13.281], [8.884, 0.47, 12.294], [3.611, 1.467, 6.05], [2.461, 5.691, 5.537], [3.266, 8.453, 14.243], [8.666, 0.412, 7.648], [7.404, 4.022, 11.432], [1.766, 6.825, 7.784], [1.074, 10.009, 9.391], [6.324, 6.992, 7.723], [8.119, 4.499, 10.083], [2.601, 2.062, 10.616], [6.371, 1.542, 8.517], [6.106, 6.777, 6.117], [6.09, 3.204, 10.933], [8.414, 3.063, 7.795], [5.112, 5.533, 5.714], [1.882, 0.92, 9.73], [1.471, 6.856, 6.175], [5.894, 7.962, 10.464], [10.041, 10.061, 9.967], [4.819, 0.511, 5.373], [0.451, 7.512, 12.498], [8.879, 8.308, 7.054], [4.139, 4.586, 11.978], [3.632, 4.993, 7.76], [3.628, 3.132, 5.727], [1.704, 8.834, 10.349], [8.222, 3.06, 12.487], [8.772, 0.223, 10.703], [3.283, 10.131, 14.341], [1.202, 9.896, 6.12], [1.726, 8.403, 5.64], [4.775, 4.066, 10.55], [1.096, 9.805, 7.724], [4.09, 7.516, 8.803], [7.354, 10.024, 5.641], [6.938, 5.197, 12.444], [10.442, 5.275, 11.228], [0.968, 4.567, 10.269], [10.402, 6.494, 5.907], [4.124, 9.455, 23.193], [9.381, 9.45, 23.205], [5.271, 0.702, 23.627], [0.402, 5.443, 18.596], [9.412, 4.383, 19.553], [0.345, 2.45, 21.808], [7.673, 10.389, 17.363], [5.597, 5.954, 21.808], [5.267, 4.204, 23.622], [9.852, 9.574, 19.008], [4.12, 5.951, 23.192], [8.127, 2.45, 21.622], [3.963, 1.911, 16.136], [1.462, 0.702, 22.09], [4.301, 4.075, 19.26], [3.021, 3.593, 13.42], [5.731, 9.508, 18.689], [7.895, 5.896, 19.422], [0.348, 9.451, 21.81], [8.122, 5.953, 21.621], [2.472, 1.807, 17.579], [6.863, 4.096, 19.967], [1.725, 4.222, 19.823], [1.457, 7.7, 22.086], [5.56, 6.634, 16.48], [2.969, 2.421, 19.468], [4.28, 7.573, 19.91], [2.831, 0.706, 23.565], [0.782, 0.21, 18.253], [0.024, 7.696, 23.62], [3.362, 5.951, 19.483], [5.267, 7.702, 23.623], [2.158, 2.465, 14.923], [7.242, 2.641, 17.918], [8.085, 0.702, 23.583], [3.872, 9.542, 19.594], [4.122, 2.451, 23.195], [7.369, 0.79, 20.055], [2.87, 5.948, 21.603], [9.741, 1.783, 18.362], [1.458, 4.2, 22.087], [2.876, 9.462, 21.605], [4.559, 2.116, 14.113], [5.602, 9.455, 21.813], [8.379, 2.592, 19.573], [6.464, 5.548, 17.925], [2.827, 4.203, 23.561], [9.379, 2.447, 23.204], [0.342, 5.949, 21.804], [7.224, 7.703, 20.0], [8.082, 7.702, 23.578], [6.712, 4.202, 22.104], [0.024, 4.199, 23.622], [4.263, 0.995, 19.768], [2.874, 2.449, 21.604], [10.44, 0.51, 16.254], [2.828, 7.704, 23.555], [1.47, 0.994, 19.986], [7.952, 9.522, 19.412], [9.031, 3.507, 16.082], [9.376, 5.948, 23.204], [6.31, 5.626, 14.977], [8.081, 4.201, 23.578], [8.131, 9.459, 21.622], [8.645, 1.59, 16.61], [0.028, 0.699, 23.625], [2.427, 9.538, 18.299], [6.716, 0.703, 22.107], [4.947, 3.353, 16.839], [5.601, 2.452, 21.814], [6.712, 7.703, 22.105], [5.136, 0.339, 16.434], [7.888, 1.632, 14.602], [0.14, 5.857, 12.831], [3.623, 5.135, 14.668], [3.72, 6.332, 17.282], [0.371, 3.91, 15.176], [4.685, 7.731, 14.572], [1.238, 5.235, 16.688], [1.106, 0.562, 14.447], [5.86, 3.82, 18.315], [2.596, 6.123, 15.904], [6.364, 8.376, 16.504], [1.088, 10.018, 12.677], [4.279, 0.634, 13.146], [5.131, 6.112, 13.266], [1.558, 6.821, 19.375], [7.798, 4.273, 14.463], [9.33, 6.613, 18.319], [2.198, 7.712, 15.212], [1.423, 4.754, 13.465], [3.161, 1.605, 12.088]]}, "structure_after_r2SCAN": {"cell_angstrom": [10.5, 10.5, 29.0], "elements": "O O O Si O Si O Si O O O Si Si O Si O Si O O Si O O O Si Si O O O Si Si O Si O Si O Si O Si O Si O O Si O Si O O O O Si O O O O O O O O O O Si O Si O Si O O O O O Si O Hf Hf O Hf O O O O O O Hf O Hf Hf O Hf O Hf O O O O O Hf Hf Hf O O Hf O Hf O O O O Hf Hf O O O Hf O O O Hf O O Hf O O O Hf O O O O O O Hf O Hf O O O Hf O O Hf O O Hf O O Al O O Tm O O Tm Al Al O O Al Tm O Tm O O O O", "tags": "11101001101000111110100100000011100101010110010010110101001111001000111022211212212212111122111211121212112121212212112221222121211121221212122111111111111111111111", "positions_angstrom": [[2.307, 5.526, 9.867], [3.946, 2.979, 9.862], [4.866, 10.473, 9.93], [3.048, 6.274, 8.605], [5.451, 5.445, 9.695], [3.704, 4.766, 6.14], [3.866, 1.414, 7.65], [5.985, 9.637, 10.822], [9.826, 5.471, 14.033], [5.513, 8.206, 5.525], [1.67, 3.265, 11.001], [8.765, 9.824, 6.458], [5.03, 0.634, 8.467], [2.208, 0.648, 5.701], [6.619, 10.171, 17.018], [7.551, 9.896, 10.474], [5.58, 7.005, 9.177], [10.618, 2.284, 13.658], [8.598, 1.67, 9.947], [8.962, 6.721, 6.649], [3.308, 8.28, 12.55], [8.94, 5.704, 7.929], [10.147, 10.12, 5.613], [1.782, 8.711, 11.93], [7.987, 1.631, 8.444], [7.657, 6.452, 5.678], [0.04, 3.918, 9.086], [5.44, 9.821, 7.576], [5.764, 9.775, 5.969], [8.961, 4.293, 8.725], [5.628, 10.153, 12.302], [9.116, 1.863, 13.243], [9.073, 0.566, 12.283], [3.611, 1.467, 6.05], [2.461, 5.691, 5.537], [3.6, 8.656, 14.147], [8.666, 0.412, 7.648], [7.547, 4.043, 11.44], [1.766, 6.825, 7.784], [1.2, 10.065, 9.376], [6.324, 6.992, 7.723], [8.155, 4.557, 10.066], [2.73, 2.118, 10.598], [6.371, 1.542, 8.517], [6.106, 6.777, 6.117], [6.225, 3.214, 10.97], [8.414, 3.063, 7.795], [5.112, 5.533, 5.714], [2.04, 0.961, 9.7], [1.471, 6.856, 6.175], [5.943, 7.988, 10.458], [10.189, 10.133, 9.985], [4.819, 0.511, 5.373], [0.777, 7.578, 12.384], [8.879, 8.308, 7.054], [4.353, 4.752, 11.875], [3.632, 4.993, 7.76], [3.628, 3.132, 5.727], [1.911, 8.9, 10.273], [8.459, 3.152, 12.45], [8.9, 0.265, 10.706], [3.617, 10.318, 14.254], [1.202, 9.896, 6.12], [1.726, 8.403, 5.64], [4.949, 4.1, 10.503], [1.096, 9.805, 7.724], [4.09, 7.516, 8.803], [7.354, 10.024, 5.641], [7.124, 5.245, 12.413], [10.495, 5.297, 11.214], [0.995, 4.568, 10.244], [10.402, 6.494, 5.907], [4.686, 9.87, 23.054], [9.943, 9.865, 23.066], [5.833, 1.117, 23.488], [0.916, 5.816, 18.46], [9.941, 4.779, 19.424], [0.907, 2.865, 21.67], [8.162, 10.689, 17.238], [6.158, 6.369, 21.669], [5.829, 4.62, 23.484], [10.38, 9.959, 18.882], [4.682, 6.367, 23.054], [8.689, 2.865, 21.484], [4.442, 2.251, 16.035], [2.024, 1.117, 21.952], [4.847, 4.47, 19.097], [3.325, 3.787, 13.347], [6.236, 9.866, 18.553], [8.422, 6.296, 19.264], [0.91, 9.867, 21.671], [8.684, 6.369, 21.483], [2.988, 2.222, 17.476], [7.4, 4.498, 19.821], [2.274, 4.626, 19.701], [2.019, 8.116, 21.948], [6.029, 6.996, 16.337], [3.522, 2.834, 19.346], [4.79, 7.978, 19.738], [3.393, 1.122, 23.427], [1.318, 0.586, 18.146], [0.586, 8.111, 23.482], [3.887, 6.347, 19.332], [5.828, 8.118, 23.485], [2.527, 2.68, 14.864], [7.732, 2.956, 17.823], [8.647, 1.118, 23.445], [4.388, 9.962, 19.46], [4.683, 2.867, 23.056], [7.909, 1.182, 19.919], [3.432, 6.364, 21.465], [10.274, 2.161, 18.264], [2.02, 4.615, 21.949], [3.438, 9.878, 21.467], [4.926, 2.336, 13.968], [6.164, 9.87, 21.675], [8.902, 2.988, 19.452], [7.002, 5.912, 17.751], [3.389, 4.618, 23.423], [9.941, 2.863, 23.066], [0.904, 6.364, 21.666], [7.765, 8.096, 19.855], [8.644, 8.118, 23.44], [7.274, 4.618, 21.966], [0.586, 4.614, 23.484], [4.833, 1.41, 19.596], [3.436, 2.865, 21.466], [10.936, 0.837, 16.176], [3.39, 8.119, 23.417], [2.04, 1.366, 19.862], [8.48, 9.912, 19.285], [9.406, 3.766, 15.991], [9.938, 6.363, 23.065], [6.684, 5.963, 14.834], [8.643, 4.616, 23.44], [8.693, 9.875, 21.484], [9.132, 1.865, 16.551], [0.59, 1.114, 23.487], [2.975, 9.937, 18.13], [7.278, 1.118, 21.969], [5.504, 3.684, 16.662], [6.163, 2.867, 21.676], [7.273, 8.118, 21.966], [5.608, 0.681, 16.306], [8.257, 1.794, 14.607], [0.389, 5.963, 12.741], [3.957, 5.334, 14.534], [4.2, 6.616, 17.128], [0.737, 4.121, 15.108], [5.024, 7.956, 14.491], [1.69, 5.466, 16.567], [1.493, 0.77, 14.315], [6.394, 4.186, 18.166], [3.037, 6.352, 15.8], [6.827, 8.743, 16.308], [1.383, 10.098, 12.61], [4.583, 0.831, 13.076], [5.408, 6.334, 13.133], [2.083, 7.2, 19.2], [8.08, 4.46, 14.428], [9.853, 6.989, 18.152], [2.542, 7.908, 15.108], [1.709, 4.893, 13.319], [3.34, 1.718, 12.073]]}, "notes_on_the_results": {"known_limit": "Where our DFT code holds a lanthanide's 4f shell in the core, it uses pslibrary's PAW files with an added f projector. That projector was set by agreement with VASP, so a repeat in VASP isn't wholly independent. "}, "run_times": ["melt and quench of 2 cells with the learned potential PET-MAD, 64 runs (164 atoms): 3,037 to 5,929 s each on 4 vCPUs (AMD EPYC, Intel Xeon).", "r²SCAN relaxation in our DFT code, 127 runs (164 atoms): 94 to 840 s each on 16 vCPUs (AMD EPYC, Intel Xeon).", "HSE06 single point in our DFT code, 4 runs (164 atoms): 530 to 1,198 s each on 16 vCPUs (AMD EPYC, Intel Xeon)."]}